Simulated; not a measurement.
{"formula": "HfCo2SiC", "space_group": "Cmcm", "property": "electric field gradients and quadrupole couplings", "method": {"name": "r²SCAN", "program": "dft", "known_error": "In our tests on 74 crystals, none a known magnet or with a U, 83 quadrupole couplings lay typically 10% from the measured ones, but small ones can be far off, and in four salts with nearly degenerate d orbitals Fe's Mössbauer splittings were mostly 1.6 to 3 times too large."}, "notes": ["The gradients are for atoms at rest. Vzz is the tensor's principal value of largest size. A coupling is the size of eQVzz/h, for the isotope's tabulated quadrupole moment Q (Stone, IAEA, INDC(NDS)-0833, 2021).", "Spin–orbit coupling is left out, which can move the gradients at and beside Hf. In our tests it moved some heavy elements' by next to nothing, and Bi's in Bi₂Se₃ by over half.", "The gradients are those of the magnetic state, whose order, uneven filling of the orbitals or slight distortion can give a site a gradient or an asymmetry that the structure's symmetry forbids. Where it makes a site's atoms differ, the largest is given. An NQR line leaves out the hyperfine field of that order, which would split it.", "The remaining notes are on the crystal's structure and ground state.", "r²SCAN puts the magnetic metals Cr, Fe and Co too low in energy beside many of their compounds, so one that has been made can seem unstable, most of all where that element is among its competing phases.", "r²SCAN can give a metal moments that are too large, or that the real one lacks, and can choose the wrong order."], "caution": "Some of these results are doubtful; see the notes after them.", "structure": {"cell": {"a": 3.444, "b": 10.527, "c": 6.526}, "sites": [["Hf", "4c", 0, 0.4615, 0.25], ["Co", "8f", 0, 0.165, 0.0569], ["Si", "4c", 0, 0.7358, 0.25], ["C", "4a", 0, 0, 0]], "relaxed_in": "r²SCAN", "starting_structure": "a guess, made by putting other elements into a structure that a learned potential had relaxed, and scaling its cell"}, "values": {"sites": {"Hf": {"Vzz_1e21_V_per_m2": 14.3, "asymmetry": 0.17, "isotope": "177Hf", "quadrupole_coupling_size_MHz": 1169, "highest_NQR_line_MHz": 250}, "Co": {"Vzz_1e21_V_per_m2": 3.31, "asymmetry": 0.01, "Vzz_axis": "towards a neighbouring C", "isotope": "59Co", "quadrupole_coupling_size_MHz": 33.6, "highest_NQR_line_MHz": 7.21}, "Si": {"Vzz_1e21_V_per_m2": 2.74, "asymmetry": 0.17}, "C": {"Vzz_1e21_V_per_m2": -1.57, "asymmetry": 0.97}}}, "ground_state": {"method": "r²SCAN", "program": "dft", "energy_above_hull_meV_per_atom": 127, "magnetic_order": "antiferromagnetic"}, "notes_on_the_results": {"notes": ["Among the atoms of Co, Vzz lies along 2 different directions.", "By Löwdin's projections, Co's d orbitals hold 7.89 electrons, and dxy + dx²−y² − (dxz + dyz)/2 − dz² is +0.31, with z along the axis of Vzz. These counts move charge from anions to cations, so they compare only between sites with like neighbours, and to about 0.03 electron. A positive imbalance makes Vzz more positive, but uneven p orbitals, which aren't counted, often outweigh it.", "At Hf, Si and C, a coarser mesh of k-points may change the gradient by up to a quarter, or by 0.04 × 10²¹ V/m² where it is small.", "Where the asymmetry is near 1, Vzz's sign and axis say little."]}, "run_times": {"this_property": ["r²SCAN single point with electric field gradients, 2 runs (20 atoms, spin-polarised): 94 s (392 k-points) and 3.8 min (800 k-points) on 16 vCPUs (Intel Xeon).", "r²SCAN single point (20 atoms, 384 k-points, spin-polarised): 3.4 min on 16 vCPUs (Intel Xeon).", "Together these used 2.3 vCPU-hours."]}}